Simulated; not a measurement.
{"formula": "K3AcPu2S6", "space_group": "C2/m", "property": "magnetic ground state among collinear orders", "method": {"name": "r²SCAN+rVV10", "program": "dft", "known_error": "On compounds of Ce, Yb and the actinides in our tests, it told rightly whether a magnet has a net moment or is an antiferromagnet in 29 of 41, and gave moments to 30 of 43 that have no magnetic order."}, "notes": ["The moments are spins alone, and a site's is that within a sphere whose radius is about 0.4 of its atom's shortest bond.", "A label such as S1 counts that element's sites, in the structure's order.", "The values with spin–orbit coupling rest on a further run, with no atom moved and the spins started along c. All the others leave it out. A small change in an actinide's spin doesn't show that the coupling matters little.", "A partly filled 5f shell has several states in r²SCAN, and a calculation can end in one that is up to 0.1 eV per atom above the lowest, with another gap and another ranking of the magnetic orders.", "The moments on plutonium are the spins alone, without the orbital moment, which opposes the spin and is usually as large or larger. The real moments on plutonium, and their order, may be quite different, or they may vanish. With five 5f electrons plutonium's real moment is about 1 μB at most, and with six it is zero, so a larger spin here doesn't mean a larger real moment.", "r²SCAN puts the filled 5f levels of plutonium too high and the empty ones too low, so the real gap may be much wider than r²SCAN's."], "caution": "Some of these results are doubtful; see the notes after them.", "values": {"magnetic_order": "ferromagnetic", "kind_of_order_is_decided_in_this_method": false, "net_moment_μB_per_formula_unit": 10.0, "magnetisation_T": 0.35, "site_moments_μB": {"Pu": 4.75, "S1": -0.04, "S2": -0.04}, "with_spin_orbit": {"sizes_of_spin_moments_μB": {"Pu": 4.58}, "net_spin_moment_μB_per_formula_unit": 9.71}, "without_it_on_the_same_k_points": {"sizes_of_spin_moments_μB": {"Pu": 4.75}, "net_spin_moment_μB_per_formula_unit": 10.0}, "list_of_orders": [{"order": "parallel spins", "energy_meV_per_magnetic_atom": 0}, {"order": "spins opposed in none of the Pu–Pu pairs at 4.22 Å, none at 4.24 Å and all at 7.65 Å", "energy_meV_per_magnetic_atom": 0.1}, {"order": "spins opposed in none of the Pu–Pu pairs at 4.22 Å, all at 4.24 Å and all at 7.65 Å", "energy_meV_per_magnetic_atom": 0.2}, {"order": "spins opposed in none of the Pu–Pu pairs at 4.22 Å, all at 4.24 Å and none at 7.65 Å", "energy_meV_per_magnetic_atom": 0.2}, {"order": "spins opposed in all of the Pu–Pu pairs at 4.22 Å, none at 4.24 Å and none at 7.65 Å", "energy_meV_per_magnetic_atom": 4.0}]}, "structure": {"cell": {"a": 7.355, "b": 12.656, "c": 7.653, "beta": 108.7}, "sites": [["K", "2a", 0, 0, 0], ["K", "4g", 0, 0.3349, 0], ["Ac", "2d", 0, 0.5, 0.5], ["Pu", "4h", 0, 0.1667, 0.5], ["S", "4i", 0.2227, 0, 0.7102], ["S", "8j", 0.2439, 0.3258, 0.7102]], "relaxed_in": "r²SCAN+rVV10", "starting_structure": "a calculated one from the Alexandria database"}, "ground_state": {"method": "r²SCAN+rVV10", "program": "dft", "energy_above_hull_meV_per_atom": 9}, "notes_on_the_results": {"notes": ["By their coarse meshes of k-points, the list's energies can be several meV off.", "The magnetic order is undecided, since the lowest states are too close to rank with confidence. One of them has opposed spins and no net moment, and the values are for another.", "This is the lowest state found from ten collinear starts. The list's distances and energies, per Pu, are from rougher runs with fewer k-points, on the structure relaxed from parallel spins. The gap depends on the order: in r²SCAN+rVV10 and on the same k-points, another state, with opposed spins and no net moment, has a gap that is 0.20 eV wider. The list leaves out further states, from +0.8 up."]}}